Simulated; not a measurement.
{"fragment": "CH3CH(CH3)NCHCO", "formula": "C5H8NO", "face": "Ni(111)", "about": "Part of a network of reactions for the thermal atomic layer deposition of Ni on itself. The slab was cut from the crystal at rev-vdW-DF2's lattice (a = 3.497 Å), and is 6.1 Å thick, with its lowest 50% of atoms held. It's a magnet in rev-vdW-DF2, with up to 0.7 μB on an atom, and the learned potentials that proposed its structures take no spin. In rev-vdW-DF2's tests of this slab with Cl, CO and an adatom, a finer k-mesh than the energies' moved an energy of adsorption by up to 0.01 eV (0.8%), a wider cell (where the site was the same) by 0.007 eV (0.4%), and more held layers by 0.01 eV (0.6%), where the percentages are of those energies' mean size. r²SCAN+rVV10 makes the clean slab a stronger magnet than rev-vdW-DF2 does (0.81 μB an atom against 0.65), and can stand apart on it: counted from CH₄ and H₂, it puts a C atom 0.48 eV higher, against at most 0.13 on the pure metals without spin.", "method": "Plane-wave PAW DFT. rev-vdW-DF2 made the structures and vibrations, from starts that learned potentials proposed, and r²SCAN+rVV10, optB88-vdW and RPBE are single points on those structures. optB88-vdW is close kin to rev-vdW-DF2, so their agreement shows little, and RPBE has no dispersion, so it binds large fragments too weakly. A star marks what is adsorbed. Each fragment is alone in its cell on a clean face, where a film that grows is crowded and rough. Energies are electronic, with no zero-point energy unless they say so. The slab is Ni64, with its lowest 32 atoms held, in a cell of 0.85 nm² by 25 Å, with a dipole correction. Its k-mesh is 2×2 shifted for structures and 3×3 shifted for energies, which are extrapolated from a Gaussian smearing of 0.2 eV. Each energy had a search for lower electronic states. rev-vdW-DF2's also tested for a magnet, and the other methods have spin only where it found one. Free molecules and solids were relaxed in rev-vdW-DF2 too, in cells and meshes of their own, and each method has one cutoff for them and the slab. Atoms count as bonded within 1.22 times the sum of their covalent radii plus 0.1 Å, and hollows of different stacking aren't told apart. Wavenumbers are with the slab held still, so by the reduced mass the stretch of a bond to one of its atoms is too low, by up to about half where that atom is much the lighter.", "search": "The learned potential PET-MAD relaxed 112 starts, which were made by docking it at random sites. It then tried 96 changes to the lowest. Another learned potential relaxed 144 more starts. DFT relaxed 5 of the proposed structures.", "known_errors": ["Against 9 binding energies of H, O and small molecules on Ru, Rh and Ir, derived from measurements, the mean absolute error was 0.33 eV (29% of the mean size) in rev-vdW-DF2, 0.49 (43%) in r²SCAN+rVV10, 0.33 (29%) in optB88-vdW and 0.29 (25%) in RPBE. In rev-vdW-DF2, all of them were too strong. RPBE's error is mostly that of NH₃ and two alkanes, which it binds too weakly or not at all. In rev-vdW-DF2, 7 differences between them of over 0.2 eV (0.61 on average) were 25% off, and 100% had the right sign. So rev-vdW-DF2 missed our pass mark (0.2 eV and 25%, with differences under 50% off and 85% right in sign). Trends between faces are barely tested. No measured case had a halogen, a precursor or a large ligand, or was on Mo or a compound.", "A random 75 early fragments were searched again, about three times as hard and from another seed. In rev-vdW-DF2 that found a state over 0.1 eV lower (3% of a mean formation energy) in 6 of them, by at most 0.8 eV. The larger ones among them had had about 50 to 65 starts on PET-MAD, where later ones have 112."], "first_starts_that_became_something_else_on_PET-MAD": {"CH3CH(CH3)NCH* + CO*": 10}, "formation_energy_eV": {"reaction": "5 CH4(g) + NH3(g) + H2O(g) → CH3CH(CH3)NCHCO* + 8.5 H2(g)", "rev-vdW-DF2": 4.46, "r²SCAN+rVV10": 5.03, "optB88-vdW": 4.29, "RPBE": 6.86, "range": "2.57 eV, 50% of their mean size (0.74 eV without RPBE)", "signs": "agree"}, "in_rev-vdW-DF2": {"bonded": "N to 1 Ni; C to 3 Ni; O to 1 Ni", "bonds_to_the_slab_Å": {"N11–Ni(s)": [1.93], "C14–Ni(s)": [1.95, 1.96, 2.34], "O15–Ni(s)": [1.95]}, "own_bonds_Å": {"C1–C5": 1.52, "C5–C7": 1.52, "C5–N11": 1.48, "N11–C12": 1.3, "C12–C14": 1.46, "C14–O15": 1.3}, "bader_charge_e": -0.57, "bader_charges_e": {"C1": 0.01, "C5": 0.34, "C7": 0.01, "N11": -1.08, "C12": 0.6, "C14": 0.46, "O15": -1.01}, "work_function_eV": {"clean": 5.33, "with_it": 4.13}, "d_band_centre_of_the_bonded_atoms_when_clean_eV": -1.46, "moment_of_the_cell_μB": {"clean": 41.45, "with_it": 40.02}, "largest_move_of_a_slab_atom_Å": 0.24, "wavenumbers_cm-1": "58 82 111 146 147 158 230 242 253 309 327 329 342 450 485 522 614 836 868 892 924 926 1069 1100 1106 1153 1239 1287 1295 1335 1350 1352 1398 1415 1421 1431 1499 2839 2841 2898 2973 2975 2978 3019 3020", "poses_and_their_eV_above_it_on_the_structures_mesh": [["N to 1 Ni; C to 3 Ni; O to 1 Ni", 0.0], ["N to 2 Ni; C to 1 Ni; C to 3 Ni; O to 1 Ni", 0.02], ["N to 1 Ni; C to 3 Ni; O to 1 Ni", 0.02], ["N to 2 Ni; C to 1 Ni; C to 3 Ni; O to 1 Ni", 0.11]], "structure_Å": "C1 0.00 0.00 3.16; H2 0.10 1.10 3.16; H3 -0.61 -0.31 4.03; H4 -0.55 -0.30 2.25; C5 1.36 -0.69 3.22; H6 1.85 -0.41 4.17; C7 1.24 -2.21 3.17; H8 0.70 -2.53 2.25; H9 0.66 -2.57 4.03; H10 2.23 -2.69 3.17; N11 2.24 -0.19 2.14; C12 3.33 0.43 2.51; H13 3.57 0.58 3.58; C14 4.26 0.97 1.53; O15 5.33 1.58 1.95; Ni(s) 2.02 -0.32 0.23; Ni(s) 4.55 -0.28 0.05; Ni(s) 3.33 1.84 0.04; Ni(s) 5.86 1.89 0.10"}, "run_times": ["a search for a fragment's poses with the learned potential PET-MAD (79 atoms): 630 s on 16 vCPUs (AMD EPYC).", "relaxations with a learned potential, and not DFT (79 atoms): 24 s on one shared H100.", "rev-vdW-DF2 relaxation of a slab, 6 runs (64 to 79 atoms): 78 to 821 s each on 16 vCPUs (AMD EPYC, Intel Xeon).", "rev-vdW-DF2 single point on a slab, with a search for lower electronic states, 4 runs (64 to 79 atoms): 123 to 661 s each on 16 vCPUs (AMD EPYC, Intel Xeon).", "r²SCAN+rVV10 single point on a slab, with a search for lower electronic states, 2 runs (64 to 79 atoms): 859 to 1,635 s each on 16 vCPUs (AMD EPYC, Intel Xeon).", "optB88-vdW single point on a slab, with a search for lower electronic states, 2 runs (64 to 79 atoms): 211 to 463 s each on 16 vCPUs (AMD EPYC, Intel Xeon).", "RPBE single point on a slab, with a search for lower electronic states, 2 runs (64 to 79 atoms): 187 to 435 s each on 16 vCPUs (Intel Xeon).", "rev-vdW-DF2 force constants of an adsorbate by finite differences in the DFT code, 3 runs (79 atoms): 830 to 2,501 s each on 16 vCPUs (AMD EPYC, Intel Xeon)."]}